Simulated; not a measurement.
{"formula": "Na3Sb", "space_group": "P6_3/mmc", "property": "the band gap in LAK, TASK, mTASK or HLE17, semilocal stand-ins for a hybrid", "method": {"name": "a meta-GGA made for gaps, starting from the crystal as relaxed in r²SCAN+rVV10", "program": "VASP 6.6.1", "settings": {"functional": "LAK"}, "run_in": "LAK", "in_general": "Each meta-GGA is self-consistent on the ground state's structure and magnetic order, without spin–orbit coupling. In our tests against measured gaps, mean errors for s–p semiconductors and wide-gap insulators were: TASK +0.1 and −0.5 eV, mTASK +0.4 and +0.5, LAK −0.2 and −2.4, HLE17 −0.3 and −1.7, and r²SCAN −0.6 and −2.5. All were low for oxides with empty d shells, and TASK averaged −0.7 in oxides and fluorides. VASP gives the levels, and our own scripts find the band edges. Any check in GPAW calls Libxc through a wrapper of our own for LAK and HLE17, and makes some of its PAW files afresh."}, "structure": {"cell": {"a": 5.305, "c": 9.436}, "sites": [["Na", "2b", 0, 0, 0.25], ["Na", "4f", "1/3", "2/3", 0.5832], ["Sb", "2c", "1/3", "2/3", 0.25]], "relaxed_in": "r²SCAN+rVV10", "starting_structure": "a measured one from the Crystallography Open Database"}, "values": {"band_gap_in_LAK_in_eV": 1.26, "excess_of_the_least_direct_gap_over_the_band_gap_in_LAK_in_eV": 0}, "notes_on_the_results": {"notes": ["Band gap in LAK, by VASP, on the structure that r²SCAN+rVV10 gave: 1.26 eV, direct, at Γ.", "Band gap in r²SCAN+rVV10 itself, by our DFT code in the ground state: 0.98 eV, direct, at Γ."]}, "run_times": {"this_calculation": ["VASP, LAK ground state and band-edge search (8 atoms, 108 k-points): 13 min on 16 vCPUs (Intel Xeon)."]}}